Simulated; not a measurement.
{"title": "A matched pair for the selective deposition of HfO₂: HfCp₂Me₂, with no inhibitor, on Mo(110) and on SiO₂", "precursor": "HfCp₂Me₂ [bis(cyclopentadienyl)dimethylhafnium]", "series": ["Selective deposition: HfCp₂Me₂ [bis(cyclopentadienyl)dimethylhafnium], with no inhibitor, on two surfaces. The first is each member in turn, and the second is amorphous SiO₂ with 4.1 OH per nm²", "Selective deposition: each precursor, with no inhibitor, on two surfaces. The first is bare Mo(110), and the second is amorphous SiO₂ with 4.1 OH per nm²"], "method": "Plane-wave PAW DFT, on periodic slabs. Learned potentials quenched any glass and proposed the poses and paths, and r²SCAN+rVV10 refined the lowest, so it gives the structures, bond lengths and charges. The other functionals' energies are single points on those structures, with hybrids only where the slab has a gap. A lower pose or path may exist, and only a few sorts of first reaction were searched.", "known_errors": "Such calculations failed our test of whether they predict a measured selectivity. A kinetic rule, which we fixed beforehand, turned their energies into a call of growth on one surface, on the other, or with no selectivity. It was right for 22 of 50 published cases (44%), where always saying “no selectivity” is right for 25. Of the 25 selective cases it got 6 and had 3 backwards, and it called 9 of the other 25 selective. Where all the functionals agreed it was right for 19 of 38. On 24 further cases it got 11, as does that same guess. This tests the slabs, the energies and that rule together, and says nothing of any one energy's accuracy. The simpler comparisons of rates that are given here weren't tested themselves, and neither they nor the methods' agreement should be read as a forecast of whether or where a film grows. Each surface is one small, ideal patch, which is taken to stay as it is. A rate is that of the most reactive site that was found, however scarce, so a face with few such sites can seem as reactive as one with many. Steps, grain boundaries, dirt, later reactions, the precursor's decomposition in the gas and the growth of nuclei are left out, so a ratio of first steps' rates isn't a film's selectivity. This method's transition states missed our check against measurements: r²SCAN+rVV10 put 18 of 19, mostly of small molecules on silicon and metals, lower against the gas than experiments do, and was off by 0.38 eV on average (76% of their mean size, or 3.7 decades in a rate at 250 °C), and rev-vdW-DF2 by 0.30 eV (59%). A second check judged r²SCAN+rVV10's mean errors by pass marks that we fixed beforehand. Its measurements are mostly of small molecules, and its desorptions mostly of weakly bound ones, near 200 K. The 55 free-energy barriers to desorption from metals were 22% off, mostly too high, which passes, but is no better than guessing one value for all (rev-vdW-DF2 was 30% off, mostly too low, and misses). Without Au and Ag r²SCAN+rVV10's error is 32%, which would miss. The 31 on bare oxides and graphite were 18% off, which passes (rev-vdW-DF2 was 29% off, and misses). The 20 prefactors of desorption were 1.5 decades off, mostly too high, which only just passes, but is no better than guessing one value for all. The 16 free-energy barriers to a first reaction on metals were 26% off, mostly too low, which misses (rev-vdW-DF2 was 26% off, mostly too low, and misses). The 14 free-energy barriers to a layer's decomposition on metals were 51% off, mostly too high, which misses, and is no better than guessing one value for all (rev-vdW-DF2 was 50% off, and misses). The worst was four times too high, in a perfect layer that left its fragments no free site, and 3 more layers gave no value. The 10 chances that a precursor reacts at a collision were 4.2 decades off, too high in 8, which misses, and is no better than guessing one value for all (rev-vdW-DF2 was 4.0 decades off, too high in 8, and misses). About half of those references are our estimates from the dose that saturates a face, whereas the calculation is for its best site. The 12 chances that H₂ or CH₄ reacts at a collision with a metal were 1.6 decades off, too high in 12, which passes (rev-vdW-DF2 was 1.0 decades off, too high in 10, and passes). The 43 full layers' densities were 27% off, which misses. On metals the outcome was right for 42 of 43 molecules that react on heating, and 18 of 27 that leave whole, which misses. Another 5 of its slowest cases hadn't ended. No rate was checked for a precursor of Mo, Ru or Hf, on a native oxide, or for any precursor on a layer. The SiO₂ slab isn't in its lowest form. The values here count from the slab as it was prepared, unless they say otherwise.", "definitions": "Energies are electronic ones, in eV, with no zero-point term. A binding energy, a top and a reaction energy count from the surface and the molecule apart, and are negative where they lie lower. A reaction's top is its highest saddle, or what stands in for one, and its products may lie higher still. Its barrier is that top above the whole molecule's bound state, as it's given. No barrier was searched between that state and the gas or a path's start, so the desorption barrier is taken as the binding's size. A reaction's values are those of the site where its path was followed, and its product may lie lower at another. A table of the fastest reaction's rates takes each method's own fastest at each temperature. A star marks what is bound to the surface, and ·H a molecule or ligand that has taken up a hydrogen.", "rates": {"about": "Rates are by transition-state theory, from each named method's energies on r²SCAN+rVV10's structures, with a value for each temperature. The spread is the range of the methods' logarithms. rev-vdW-DF2 and optB88-vdW are close kin, so their agreement shows little. Gases are ideal, with their translation, rigid rotation, symmetry number and spin. Calculated vibrations are r²SCAN+rVV10's harmonic ones, of the whole molecule and of the surface's light atoms that it engages. A small imaginary one counts as real, and any under 50 cm⁻¹ is raised to that. Estimated vibrations come from a rule of ours, which turns a gas's rigid motions into soft vibrations and is fitted to calculated ones, so their prefactors are only typical ones. On 919 calculated states, most of them outside that fit, it misses the free energy's thermal part by 12% on average (about 13-fold in a rate at 280 °C), and by far more with bulky ligands, so it's shifted to match a like calculated state where there is one. Every site is taken to cover 0.2 nm², to match the calculated one, to ignore its neighbours and to trap each molecule that strikes it while it's empty. Desorption follows from that by detailed balance. “At once” marks a constant over kT/h, about 10¹³ s⁻¹, where this theory fails and no spread is given. A reaction's rate is how fast an unreacted site is converted for good, if that were its only reaction. A product can fall back until its by-product leaves, or until a further step uses it up, which is assumed to take a second. Only the time that a site spends unreacted is counted, so a rate can exceed that step's. An H atom that splits off an arriving molecule on a metal is assumed not to return. The rate includes the wait for a molecule, so it can't exceed the collisions, and methods that all reach that limit may still differ on the barrier. Tunnelling, other conformers and a weakly bound molecule's free gliding are left out, so the spread isn't the whole error. These are single steps on an ideal face, and not rates of growth.", "celsius": [150, 250, 350], "pressures_Pa": {"precursor": 10}}, "surfaces": {"Mo(110)": {"is": "bare Mo(110)", "work_function_eV": {"r²SCAN+rVV10": 4.74}}, "SiO₂": {"is": "amorphous SiO₂ with 4.1 OH per nm²", "note": "This is one patch of 1.5 nm² of one glass, whose sites differ from each other and from other patches'. It has strained small rings, and hollows about 5 Å deep.", "slab's_band_edges_from_the_vacuum_eV": {"r²SCAN+rVV10": {"highest_filled": -8.15, "lowest_empty": -1.93}, "HSE06-D3(BJ)": {"highest_filled": -9.09, "lowest_empty": -1.75}}}}, "precursor_on_the_clean_surfaces": {"SiO₂": {"cell": "1.45 nm², 101 atoms before the gas, 1×1 k-points and 540 eV", "whole_molecule": {"held_by": "no bond or hydrogen bond, going by distances", "shortest_distances_Å": {"its C to the face's H": 2.1}, "bader_charge_of_the_bound_molecule_e": 0.06, "binding_energy_eV": {"r²SCAN+rVV10": -1.2, "rev-vdW-DF2": -1.09, "optB88-vdW": -1.44, "HSE06-D3(BJ)": -1.35, "ωB97M-V": -1.3, "spread": "0.35 eV (29%)"}, "vibrations": "calculated", "desorption": {"log10_prefactor_per_second_at_250_C": 18.1, "log10_rate_constant_per_second": {"r²SCAN+rVV10": [5.3, 7.8, 9.4], "rev-vdW-DF2": [6.6, 8.9, 10.3], "optB88-vdW": [2.4, 5.5, 7.5], "HSE06-D3(BJ)": [3.4, 6.3, 8.2], "ωB97M-V": [4.1, 6.8, 8.6], "spread": [4.2, 3.4, 2.8]}}}, "fastest_reaction_by_r²SCAN+rVV10_at_250_C": {"equation": "O–H* + HfCp₂Me₂ → O–Hf(C₅H₅)₂Me* + CH₄", "doubts": ["Some of these results are doubtful; see the notes after them."], "sort": "exchange of its Me with the face's O–H", "lengths_at_its_top_Å": {"O–H, parting": 1.31, "Hf–C, parting": 2.43, "H–C, forming": 1.32, "Hf–O, forming": 3.58}, "barrier_eV": {"r²SCAN+rVV10": 0.46, "rev-vdW-DF2": 0.36, "optB88-vdW": 0.38, "HSE06-D3(BJ)": 0.51, "ωB97M-V": 0.64, "spread": "0.28 eV (61%)"}, "reaction_energy_with_the_by_product_in_the_gas_eV": {"r²SCAN+rVV10": -2.51, "rev-vdW-DF2": -2.42, "optB88-vdW": -2.74, "HSE06-D3(BJ)": -2.58, "ωB97M-V": -2.59, "spread": "0.32 eV (13%)"}, "desorption_barrier_of_the_by_product_eV": {"r²SCAN+rVV10": 0.16, "rev-vdW-DF2": 0.15, "optB88-vdW": 0.22, "HSE06-D3(BJ)": 0.18, "ωB97M-V": 0.18, "spread": "0.07 eV (44%)"}, "vibrations": "calculated", "log10_prefactor_per_second_at_250_C": 12.4, "notes_on_the_results": {"doubts": ["Another proposed path, which might be lower, came to nothing in DFT."]}}, "log10_rate_of_the_fastest_reaction_per_site_per_second": {"r²SCAN+rVV10": [4.1, 4.1, 3.7], "rev-vdW-DF2": [4.1, 4.0, 3.7], "optB88-vdW": [4.1, 4.1, 4.1], "HSE06-D3(BJ)": [4.1, 4.1, 4.0], "ωB97M-V": [4.1, 3.9, 3.3], "spread": [0.0, 0.2, 0.8]}, "other_reactions": [{"equation": "O–H* + HfCp₂Me₂ → O–Hf(C₅H₅)Me₂* + CpH", "doubts": ["Some of these results are doubtful; see the notes after them."], "r²SCAN+rVV10": {"reaction_energy_with_the_by_product_in_the_gas_eV": -0.49}, "notes_on_the_results": {"doubts": ["Its saddle is very loose, or another motion's."]}}]}}, "comparison": {"about": "These are calculated steps on ideal slabs, and no forecast of whether or where a film grows, even where the methods agree. A rule that we built on such steps called 22 of 50 published cases of selective deposition rightly (44%), where always saying “no selectivity” gets 25. What follows comes from the same states as the rates above. The precursor's uptake is how often an empty site gains it for at least a second. Where the bound molecule stays that long, every collision is assumed to count, less any that a calculated saddle before that state turns back. Otherwise it's the collisions times the chance of its likeliest reaction that leaves its central atom there. It has a range where a product can fall back or carry that atom off, or where the whole molecule, if it ignored its neighbours, would fill most sites but leaves within a second, as the further step that uses that state up takes a second or no time. Where r²SCAN+rVV10 has a by-product leave within that second, its calculated exit is the further step, and gives no range.", "log10_of_the_precursor's_uptake_on_Mo(110)_over_that_on_SiO₂": {"r²SCAN+rVV10": [0.0, 0.0, 0.3], "rev-vdW-DF2": [0.0, 0.1, 0.4], "optB88-vdW": [0.0, 0.0, 0.0], "spread": [0.0, 0.1, 0.4]}, "at_250_C": "By r²SCAN+rVV10, on Mo(110) the precursor binds by 2.2 eV and stays, and is assumed to be taken up at every collision, which is an upper limit, as any barrier on its way in is left out. On Mo(110) its bound state already has a bond far longer than in the gas, and so is partly reacted. On SiO₂ the precursor is taken up by reacting (O–H* + HfCp₂Me₂ → O–Hf(C₅H₅)₂Me* + CH₄), at about 10^4 s⁻¹. Its calculated uptake is within tenfold on the two by all 3 methods. It's over 1 s⁻¹ on both by all 3 methods."}, "run_times": {"about": "Measured hours of all the calculations that this pair draws on, most of which other records share. A card is a GPU.", "programs": ["dft", "dft", "PET-MAD-S 1.6.0", "simple-dftd3 1.7"], "r²SCAN+rVV10": {"core_hours": 911.75, "card_hours": 0.54}, "rev-vdW-DF2": {"core_hours": 45.06}, "optB88-vdW": {"core_hours": 51.38}, "HSE06-D3(BJ)": {"core_hours": 0.16, "card_hours": 0.07}, "ωB97M-V": {"core_hours": 0.46, "card_hours": 0.15}, "searches, and other runs": {"core_hours": 194.59, "card_hours": 0.07}}}